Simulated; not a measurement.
{"formula": "K3Ca2SbO6", "space_group": "C2/m", "property": "relaxed structure and formation energy", "method": {"name": "r²SCAN", "program": "dft", "known_error": "On oxides and halides in our tests, it missed measured formation enthalpies by 0.07 eV per atom and volumes by 1% on average. Its competing phases and elements may have used any of our builds. Put on one zero, their energies agreed within 0.13 meV per atom in nine of ten, but about one magnetic run in fifty ended in another state."}, "notes": ["A learned potential took the relaxation's first steps, and DFT finished it. No distortion of lower symmetry was looked for, except any that an order of spins or orbitals brings, so the crystal may be unstable against one.", "The values with spin–orbit coupling rest on a further run, with no atom moved. All the others leave it out.", "The hull is built from a list of measured and predicted phases of these elements, in the same method. Most of those were relaxed by a learned potential and then loosely by DFT, which in a few left the potential's cell as it was.", "A label such as K1 counts that element's sites, in the structure's order.", "The formation energy is relative to bcc K, fcc Ca, rhombohedral Sb and O₂ molecules.", "Our list of phases has no other structure of this formula, so none was compared.", "The gap in r²SCAN is typically 20 to 30% too narrow, by our tests."], "values": {"formation_energy_eV_per_atom": -2.264, "energy_above_hull_meV_per_atom": 0, "cohesive_energy_eV_per_atom": 4.46, "band_gap_eV": 3.48, "gap_is_direct": false, "least_direct_gap_eV": 3.67, "density_g_per_cm3": 3.8, "volume_Å3_per_atom": 15.11, "magnetic_order": "none", "formation_energy_with_spin_orbit_eV_per_atom": -2.261, "band_gap_with_spin_orbit_eV": 3.48, "least_direct_gap_with_spin_orbit_eV": 3.67, "dimensions_of_bonding": 3, "is_polar": false, "nearest_neighbours_Å": {"Sb–O": 2.04, "Ca–O": 2.37, "K–O": 2.66}, "neighbours": {"K1": "6 O (4 at 2.66 and 2 at 2.93 Å)", "K2": "6 O (2 at 2.67, 2 at 2.68 and 2 at 2.90 Å)", "Ca": "6 O (2 at 2.37 and 4 at 2.38 Å) [CaO₆ octahedron, angles 73 to 99°]", "Sb": "6 O at 2.04 Å [SbO₆ octahedron]", "O1": "1 Sb at 2.04 Å, 2 Ca at 2.38 Å and 3 K (2 at 2.68 and 1 at 2.93 Å)", "O2": "1 Sb at 2.04 Å, 2 Ca at 2.37 and 2.38 Å and 3 K (1 at 2.66, 1 at 2.67 and 1 at 2.90 Å)"}, "shortest_distances_of_other_pairs_Å": {"K–K": 3.33, "Ca–Ca": 3.37, "Ca–Sb": 3.38, "K–Ca": 3.61, "K–Sb": 3.62}, "lowest_mixture_of_other_formulas": [{"formula": "K3SbO4", "space_group": "P-1", "share_of_atoms": 0.667, "formation_energy_eV_per_atom": -1.741, "structure_is_by_analogy": true}, {"formula": "CaO", "space_group": "Fm-3m", "share_of_atoms": 0.333, "formation_energy_eV_per_atom": -3.219, "structure_is_from": "the Materials Project"}], "energy_above_that_mixture_meV_per_atom": -31}, "structure": {"cell": {"a": 5.857, "b": 10.13, "c": 6.421, "beta": 107.82}, "sites": [["K", "2a", 0, 0, 0], ["K", "4g", 0, 0.3291, 0], ["Ca", "4h", 0, 0.1664, 0.5], ["Sb", "2d", 0, 0.5, 0.5], ["O", "4i", 0.2728, 0, 0.6854], ["O", "8j", 0.207, 0.3548, 0.6846]], "relaxed_in": "r²SCAN", "before_relaxation": {"source": "a calculated one from the Alexandria database", "space_group": "C2/m", "cell": {"a": 5.934, "b": 10.266, "c": 6.497, "beta": 107.91}, "sites": [["K", "2a", 0, 0, 0], ["K", "4g", 0, 0.3308, 0], ["Ca", "4h", 0, 0.1665, 0.5], ["Sb", "2d", 0, 0.5, 0.5], ["O", "4i", 0.2718, 0, 0.6847], ["O", "8j", 0.2076, 0.3544, 0.6848]]}}, "notes_on_the_results": {"notes": ["Through its 6 O, Ca shares edges with 3 Ca and 3 Sb. Through its 6 O, Sb shares edges with 6 Ca. That count leaves out K.", "The relaxed crystal is itself among the listed phases, one from Alexandria.", "No moments survive from a start with parallel spins.", "The band gap is indirect, from a point near k = (0.1, 1, 0.34) to Γ. The least direct gap lies at Γ. Here k is in the reciprocal axes of the conventional cell."]}, "run_times": {"relaxation_and_ground_state": ["The learned potential PET-MAD, first guess at the structure, which DFT may not use (12 atoms): 10 s on 4 vCPUs (AMD EPYC).", "r²SCAN single point, 3 runs (12 atoms): from 6 s (32 k-points) to 13 s (245 k-points) on 4 vCPUs, summing to 31 s.", "r²SCAN relaxation (12 atoms, 60 k-points, 5 steps): 9 s on 4 vCPUs (Intel Xeon 6975P-C).", "r²SCAN single point with band energies, 2 runs (12 atoms, 60 k-points): 18 s (bands at 46 k-points) and 22 s (bands at 119 k-points) on 4 vCPUs (Intel Xeon).", "r²SCAN+SOC single point with band energies (12 atoms, 32 k-points, bands at 11 k-points): 13 s on 4 vCPUs (AMD EPYC 9R45).", "Together these used 6.9 vCPU-minutes."]}}